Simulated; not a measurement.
{"step": "Ta(NH2)F* → TaF* + NH2*", "face": "ε-TaN(10-11)", "about": "Part of a network of reactions for the thermal atomic layer deposition of TaN on itself. The slab was cut from the crystal at rev-vdW-DF2's lattice (a = 5.210, c = 2.913 Å), and is 9.2 Å thick, with its lowest 58% of atoms held and N outermost. In rev-vdW-DF2 it had the lowest surface energy of 12 endings with the film's own formula, of 4 low-index faces that aren't polar, each in its smallest cell. In rev-vdW-DF2's tests of this slab with Cl, CO and an adatom, a finer k-mesh than the energies' moved an energy of adsorption by up to 0.02 eV (0.7%), a wider cell (where the site was the same) by 0.006 eV (0.3%), and more held layers by 0.03 eV (1.1%), where the percentages are of those energies' mean size. Vibrations are taken on a rigid slab, so by the reduced mass the stretch of a bond to one of its N, other than H's, can be a quarter or more too low. The film is taken to be this form of the crystal, though it may grow in another, or be amorphous.", "method": "Plane-wave PAW DFT in our DFT code. rev-vdW-DF2 made the structures and vibrations, from starts that learned potentials proposed, and r²SCAN+rVV10, optB88-vdW and RPBE are single points on those structures. optB88-vdW is close kin to rev-vdW-DF2, so their agreement shows little, and RPBE has no dispersion, so it binds large fragments too weakly. A star marks what is adsorbed. Each fragment is alone in its cell on a clean face, where a film that grows is crowded and rough. Energies are electronic, with no zero-point energy unless they say so. The slab is Ta48N48, with its lowest 56 atoms held, in a cell of 1.12 nm² by 25 Å, with a dipole correction. Its k-mesh is 2×2 shifted for structures and 3×3 shifted for energies, which are extrapolated from a Gaussian smearing of 0.2 eV. Each energy had a search for lower electronic states. rev-vdW-DF2's also tested for a magnet, and the other methods have spin only where it found one. Wavenumbers are with the slab held still, so by the reduced mass the stretch of a bond to one of its atoms is too low, by up to about half where that atom is much the lighter. Reactants and products are each at their lowest found, and apart, from runs that aren't among those timed here. Atoms count as bonded within 1.22 times the sum of their covalent radii plus 0.1 Å, and hollows of different stacking aren't told apart.", "search": "The learned potential PET-MAD began 18 scans and 40 guesses with the bonds half made, and refined the lowest, which it also tried at 24 other places. Another learned potential climbed from 32 copies of the lowest tops. DFT tried 2 of the lowest paths, and a lower one may exist. Moves between sites and conformers are taken to be faster than the step. One calculator jumped between all these structures, which is the likely cause of any warning on its trajectory's energy.", "known_errors": ["Against 15 barriers of small molecules on Ru, Rh, Ir and NiAl, derived from measurements (three are those of functionals that match molecular beams, one of them RPBE), the mean absolute error was 0.41 eV (46% of the mean size) in rev-vdW-DF2, 0.50 (55%) in r²SCAN+rVV10, 0.35 (39%) in optB88-vdW and 0.16 (18%) in RPBE. On average rev-vdW-DF2 put the 7 from the gas 0.56 eV (77%) too low, the 5 splittings on the surface 0.29 eV (31%) too low and the 3 recombinations 0.28 eV (22%) too high. In rev-vdW-DF2, 29 differences between them of over 0.2 eV (0.87 on average) were 58% off, and 86% had the right sign. So rev-vdW-DF2 missed our pass mark (0.2 eV and 25%, with differences under 50% off and 85% right in sign). RPBE met it. Trends between faces are barely tested. No measured case had a halogen, a precursor or a large ligand, or was on Mo or a silicide.", "In all 26 whole reactions that were checked against tabulated enthalpies (of metal halides, carbonyls and RuO₄), all four methods put the way from the gaseous precursor to the film too far uphill, by a mean 1.6 to 1.9 eV a molecule (47% to 57% of the mean size). Their spread doesn't show this error, and how it's shared among the steps is unknown.", "A random 162 steps were searched again on PET-MAD alone, about three times as hard and from another seed. In rev-vdW-DF2 its top was over 0.1 eV lower (about 14% of a typical barrier) in 24, and that much higher in 11. Only 10 of the lower ones were converged saddles that lead to the products, and those were at most 0.5 eV lower.", "As a test of the program alone, VASP made r²SCAN+rVV10 single points on the same structures for 1099 steps of smaller fragments without spin. Its barriers differed from our DFT code's by a mean 0.004 eV (0.6% of their mean size), and by at most 0.03."], "outcome": "The top is a saddle that was converged on DFT's forces, with a negative curvature along its mode. DFT relaxations from its two sides gave the structures before and after it. Those could stop at 0.05 eV/Å, so either may be a shelf and no true minimum.", "top_above_the_reactants_eV": {"rev-vdW-DF2": 0.69, "r²SCAN+rVV10": 0.7, "optB88-vdW": 0.66, "RPBE": 0.66, "range": "0.04 eV, 6% of their mean size (0.04 eV without RPBE)"}, "reaction_energy_eV": {"rev-vdW-DF2": -0.06, "r²SCAN+rVV10": -0.05, "optB88-vdW": -0.09, "RPBE": -0.05, "range": "0.04 eV, of values near zero (0.04 eV without RPBE)", "signs": "agree"}, "rates": {"about": "By transition-state theory, at kT/h over the highest in free energy of the top and the two sides, with no tunnelling, diffusion or count of equivalent paths. Where two fragments meet, a constant is per site, and is to be multiplied by both coverages. The adsorbate's atoms vibrate harmonically on a rigid slab, with imaginary modes and those under 50 cm⁻¹ raised to that, which understates the entropy of what is loosely bound.", "°C": [200, 300, 400], "forward": {"rev-vdW-DF2_zero_point_change_to_the_top_eV": -0.03, "rev-vdW-DF2_prefactor_over_the_top_at_300_°C_per_s": "6.9e+12", "log10_rate_constant_per_s": {"rev-vdW-DF2": [5.8, 7.1, 7.9], "r²SCAN+rVV10": [5.6, 6.9, 7.8], "optB88-vdW": [6.1, 7.3, 8.1], "RPBE": [6.1, 7.3, 8.1], "range": [0.5, 0.4, 0.3], "range_without_RPBE": [0.5, 0.4, 0.3]}}, "backward": {"rev-vdW-DF2_zero_point_change_to_the_top_eV": -0.03, "rev-vdW-DF2_prefactor_over_the_top_at_300_°C_per_s": "5.6e+12", "log10_rate_constant_per_s": {"rev-vdW-DF2": [5.1, 6.5, 7.5], "r²SCAN+rVV10": [5.1, 6.4, 7.4], "optB88-vdW": [5.0, 6.4, 7.4], "RPBE": [5.5, 6.8, 7.7], "range": [0.5, 0.4, 0.3], "range_without_RPBE": [0.1, 0.1, 0.1]}}}, "in_rev-vdW-DF2": {"apart": {"Ta(NH2)F*": "Ta to 2 N and 4 Ta; N to 1 Ta", "TaF*": "Ta to 2 N and 4 Ta", "NH2*": "N to 2 Ta"}, "along_the_path": {"before": {"eV_against_the_top_on_the_structures_mesh": -0.56, "parting_Ta1–N3_Å": 2.15, "bonded": "Ta to 2 N and 4 Ta; N to 1 Ta"}, "top": {"eV_against_the_top_on_the_structures_mesh": 0.0, "parting_Ta1–N3_Å": 3.12, "bonded": "Ta to 2 N and 4 Ta; N to 1 Ta"}, "after": {"eV_against_the_top_on_the_structures_mesh": -0.81, "parting_Ta1–N3_Å": 4.29, "bonded": "Ta to 2 N and 4 Ta; N to 2 Ta"}}, "at_the_top": {"bonds_to_the_slab_Å": {"Ta1–N(s)": [2.0, 2.05], "Ta1–Ta(s)": [2.85, 2.89, 3.12, 3.31], "N3–Ta(s)": [2.09]}, "own_bonds_Å": {"Ta1–F2": 1.9, "N3–H4": 1.02, "N3–H5": 1.02}, "bader_charge_e": 0.27, "bader_charges_e": {"Ta1": 1.48, "F2": -0.7, "N3": -1.26, "H4": 0.38, "H5": 0.37}, "work_function_eV": {"clean": 4.28, "with_it": 4.43}, "d_band_centre_of_the_bonded_atoms_when_clean_eV": 0.95, "largest_move_of_a_slab_atom_Å": 0.22, "wavenumbers_cm-1": "114i 58 91 129 168 174 179 500 561 607 614 642 1483 3352 3450", "structure_Å": "Ta1 0.00 0.00 0.99; F2 0.03 0.25 2.88; N3 1.09 2.93 1.12; H4 0.55 3.30 1.91; H5 1.99 2.59 1.46; Ta(s) -1.70 0.20 -1.28; Ta(s) 0.23 2.78 -0.78; Ta(s) 0.28 -2.49 -0.86; N(s) 0.39 0.73 -0.88; Ta(s) 2.47 0.04 -0.51; N(s) -1.21 -1.37 0.18"}}, "run_times": ["a search for a fragment's poses with the learned potential PET-MAD (101 atoms): 703 s on 16 vCPUs (Intel Xeon).", "a search for a step's saddles with the learned potential PET-MAD (101 atoms): 620 s on 16 vCPUs (AMD EPYC).", "rev-vdW-DF2 search for a saddle and its ends in our DFT code, with the learned potential PET-MAD choosing the steps (101 atoms): 2,624 s on 16 vCPUs (Intel Xeon).", "rev-vdW-DF2 relaxation of a slab in our DFT code (96 atoms): 72 s on 16 vCPUs (AMD EPYC).", "rev-vdW-DF2 single point on a slab in our DFT code, with a search for lower electronic states, 3 runs (96 to 101 atoms): 51 to 1,028 s each on 16 vCPUs (AMD EPYC, Intel Xeon).", "r²SCAN+rVV10 single point on a slab in our DFT code, with a search for lower electronic states, 2 runs (96 to 101 atoms): 406 to 514 s each on 16 vCPUs (Intel Xeon).", "optB88-vdW single point on a slab in our DFT code, with a search for lower electronic states, 2 runs (96 to 101 atoms): 78 to 119 s each on 16 vCPUs (AMD EPYC).", "RPBE single point on a slab in our DFT code, with a search for lower electronic states, 2 runs (96 to 101 atoms): 95 to 153 s each on 16 vCPUs (AMD EPYC, Intel Xeon).", "searches for saddles and their ends with a learned potential, and not DFT (101 atoms): 28 s on one shared H100.", "rev-vdW-DF2 force constants of an adsorbate by finite differences in our DFT code (101 atoms): 776 s on 16 vCPUs (AMD EPYC)."]}